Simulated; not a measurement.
{"formula": "Cs3Pr2TbTe6", "space_group": "C2/m", "property": "relaxed structure and formation energy", "method": {"name": "r²SCAN+rVV10", "program": "our DFT code"}, "notes": ["A learned potential took the relaxation's first steps, and DFT finished it. No distortion of lower symmetry was looked for, except any that an order of spins or orbitals brings, so the crystal may be unstable against one.", "The values with spin–orbit coupling rest on a further run, with no atom moved. All the others leave it out. In our tests on six compounds, our DFT code and VASP differed by 0.01 eV per atom on average in the coupling's effect on the formation energy.", "The hull is built from a list of measured and predicted phases of these elements, in the same method. Most of those were relaxed by a learned potential and then loosely by DFT, which in a few left the potential's cell as it was.", "A label such as Cs1 counts that element's sites, in the structure's order.", "The formation energy is relative to bcc Cs, double hcp Pr, hcp Tb (taken without spin, though weak 5d moments would lower that metal by about 20 meV per atom in r²SCAN with 4f frozen) and trigonal Te.", "Our list of phases has no other structure of this formula, so none was compared.", "Pr and Tb are calculated as trivalent, with their 4f electrons held in the core, so those moments and levels are left out. Their PAW files are pslibrary's, regenerated with an added f projector that was set by agreement with VASP.", "Holding 4f in the core leaves false steps in formation energy from one lanthanide to the next. The energy above the hull mostly cancels these steps. A frozen 4f shell overstates the lanthanides' contraction. In our r²SCAN tests against measured cells, insulators' volumes were typically 2% too large with Pr or Nd and 1 to 2% too small with Dy to Tm, against 0.5% too large with Y, La or Lu.", "The gap in r²SCAN+rVV10 is typically 20 to 30% too narrow, by our tests.", "With spin–orbit coupling a gap in r²SCAN+rVV10 is usually too narrow, so it needn't be nearer the real one than the gap without.", "Its values with spin–orbit coupling are our DFT code's without it, plus the changes that VASP finds in r²SCAN, since our DFT code can't add it with our PAW files that hold 4f electrons in the core."], "values": {"formation_energy_eV_per_atom": -1.679, "energy_above_hull_meV_per_atom": 3, "band_gap_eV": 1.51, "gap_is_direct": false, "least_direct_gap_eV": 2.01, "density_g_per_cm3": 5.44, "volume_Å3_per_atom": 40.8, "magnetic_order_without_4f_moments": "none", "formation_energy_with_spin_orbit_eV_per_atom": -1.666, "band_gap_with_spin_orbit_eV": 1.22, "least_direct_gap_with_spin_orbit_eV": 1.89, "dimensions_of_bonding": 3, "is_polar": false, "nearest_neighbours_Å": {"Tb–Te": 3.12, "Pr–Te": 3.21, "Cs–Te": 3.77}, "neighbours": {"Cs1": "6 Te (4 at 3.77 and 2 at 3.83 Å)", "Cs2": "6 Te (2 at 3.77, 2 at 3.78 and 2 at 3.81 Å)", "Pr": "6 Te at 3.21 Å [PrTe₆ octahedron, angles 85 to 93°]", "Tb": "6 Te (4 at 3.12 and 2 at 3.13 Å) [TbTe₆ octahedron]", "Te1": "1 Tb at 3.13 Å, 2 Pr at 3.21 Å and 3 Cs (2 at 3.78 and 1 at 3.83 Å)", "Te2": "1 Tb at 3.12 Å, 2 Pr at 3.21 Å and 3 Cs (2 at 3.77 and 1 at 3.81 Å)"}, "lowest_mixture_of_other_formulas": [{"formula": "CsPrTe2", "space_group": "P6_3/mmc", "share_of_atoms": 0.667, "formation_energy_eV_per_atom": -1.688, "structure_is_by_analogy": true}, {"formula": "CsTbTe2", "space_group": "P6_3/mmc", "share_of_atoms": 0.333, "formation_energy_eV_per_atom": -1.671, "structure_is_by_analogy": true}], "energy_above_that_mixture_meV_per_atom": 3}, "structure": {"cell": {"a": 7.98, "b": 13.823, "c": 9.267, "beta": 106.69}, "sites": [["Cs", "2a", 0, 0, 0], ["Cs", "4g", 0, 0.3302, 0], ["Pr", "4h", 0, 0.1663, 0.5], ["Tb", "2d", 0, 0.5, 0.5], ["Te", "4i", 0.2411, 0, 0.6973], ["Te", "8j", 0.2276, 0.3376, 0.6958]], "relaxed_in": "r²SCAN+rVV10", "before_relaxation": {"source": "a calculated one from the Alexandria database", "space_group": "C2/m", "cell": {"a": 8.076, "b": 13.99, "c": 9.343, "beta": 106.76}, "sites": [["Cs", "2a", 0, 0, 0], ["Cs", "4g", 0, 0.3311, 0], ["Pr", "4h", 0, 0.1664, 0.5], ["Tb", "2d", 0, 0.5, 0.5], ["Te", "4i", 0.2396, 0, 0.6946], ["Te", "8j", 0.2272, 0.3373, 0.6938]]}}, "notes_on_the_results": {"notes": ["Through its 6 Te, Pr shares edges with 3 Pr and 3 Tb. Through its 6 Te, Tb shares edges with 6 Pr. That count leaves out Cs.", "No moments survive from a start with parallel spins.", "The band gap is indirect, from Γ to the zone-boundary point k = (0, 1, 0). The least direct gap lies at a point near k = (0.51, 0.33, −0.45). Here k is in the reciprocal axes of the conventional cell.", "In VASP's r²SCAN, the gap with spin–orbit coupling is 1.27 eV, against 1.56 eV without it. Its band edges weren't searched for again with spin–orbit coupling, so its gap with that may be too wide."], "on_the_method": {"known_error": "On compounds with a large volume per atom in our tests, it missed measured formation enthalpies by 0.06 eV per atom and volumes by 1.7% on average. Its competing phases and elements may have used any of our builds. Put on one zero, their energies agreed within 0.13 meV per atom in nine of ten, but about one magnetic run in fifty ended in another state."}}, "run_times": {"relaxation_and_ground_state": ["The learned potential PET-OMat, first guess at the structure, which DFT may not use (12 atoms): 5 s on 4 vCPUs (AMD EPYC).", "Our DFT code, r²SCAN+rVV10 single point (12 atoms, 3×3×3 k-mesh, spin-polarised): 61 s on 4 vCPUs (Intel Xeon).", "Our DFT code, r²SCAN+rVV10 relaxation, 2 runs (12 atoms): 12 s (100 k-points, 2 steps) and 17 s (3×3×3 k-mesh, 6 steps) on 16 vCPUs (Intel Xeon).", "Our DFT code, r²SCAN+rVV10 single point with band energies, 3 runs (12 atoms, 3×3×3 k-mesh): from 16 s (bands at 53 k-points) to 20 s (bands at 45 k-points) on 16 vCPUs (Intel Xeon), summing to 54 s."]}}